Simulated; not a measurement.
{"formula": "CuScSeS", "space_group": "C2/m", "property": "lattice thermal conductivity", "of": {"temperature_K": 600}, "method": {"name": "the phonons' Boltzmann equation with three-phonon, four-phonon and isotope scattering, and wave-like tunnelling between branches, on forces from r²SCAN", "program": "The DFT code, phono3py 4.13 and FourPhonon 1.3, with our own scripts for the force constants", "known_error": "In our tests near 300 K, some in PBEsol, crystals that were too anharmonic for this method or had imaginary modes came out at 0.3 to 4 times the measured value."}, "notes": ["Se and S are ordered here on sites with like surroundings, over which a real sample may mix them at random. The conductivity is the ordered model's. Scattering by disorder is left out, so the disordered alloy's may be several times lower, above all where it mixes unlike masses.", "Wavevectors q are in the reciprocal axes of the conventional cell.", "The remaining notes are on the crystal's structure and ground state.", "r²SCAN puts Cu's and Ag's filled d levels too high, so such a compound's gap is typically 0.6 to 1.1 eV too narrow, and can close."], "caution": "Some of these results are doubtful; see the notes after them.", "structure": {"cell": {"a": 13.948, "b": 3.779, "c": 6.601, "beta": 115.74}, "sites": [["Cu", "4i", 0.0648, 0, 0.3909], ["Sc", "4i", 0.2534, 0, 0.2649], ["Se", "4i", 0.1269, 0, 0.8069], ["S", "4i", 0.3655, 0, 0.6914]], "relaxed_in": "r²SCAN", "starting_structure": "a calculated one, made by putting other elements into a structure from the Materials Project or the Crystallography Open Database and relaxing it with the learned potential PET-OMat"}, "values": {"conductivity_W_per_m_K": null}, "ground_state": {"method": "r²SCAN", "program": "dft", "energy_above_hull_meV_per_atom": 1, "magnetic_order": "none"}, "notes_on_the_results": {"notes": ["The conductivity isn't settled, since in displacements as large as thermal motion's at 600 K the cubic forces are 30.5% of the harmonic ones, and we trust force constants of the lattice at rest only up to 30%. Its phonons' widths are on average 7.5% of their frequencies. The fitted force constants give no imaginary phonon.", "The solution itself came to 1.58 W/(m K), as a mean over directions. That and the figures below may be far off, and count as no values. In our tests, crystals that were too anharmonic mostly came out at 0.4 to 0.9 times their measured conductivities, but CuI at 4 times. The force constants were fitted to the forces in 178 randomly displaced supercells, with Born charges found by perturbation theory with r²SCAN.", "By direction, the solution came to 1.45 W/(m K) along a, 2.09 along b and 1.32 along c, and its principal values are 1.19, 1.47 and 2.09. The lowest lies 18° from the normal to a and b.", "The heat capacity is 2.07 MJ/(m³ K). In displacements as large as classical thermal motion's, the cubic forces are 30% of the harmonic ones. The strongest bonds set that figure, which says little of a loosely held atom. Over all the modes, most of which carry little heat, the phonons' widths are on average 7.5% of their frequencies. Four-phonon collisions make 21% of the scattering of those that carry the heat.", "Half of the heat is carried by phonons below 39 cm⁻¹, and nine tenths below 102, in a spectrum that reaches 345. Half is carried by free paths of over 25 nm, in modes that hold 0.35% of the heat capacity. Half is carried by phonons that are faster than 2.5 km/s, and half by those that live longer than 8.8 ps. These medians follow whichever modes still carry the heat, so more scattering can raise them.", "By frequency, in steps of 20 cm⁻¹ from zero, the shares of the heat are 20, 31, 25, 10, 4, 3, 2 and 1%, with 5% above 160. By branch, counted from the lowest at each wavevector, the first 6 carry 26, 40, 21, 1, 1 and 1%, and the other 18 together 10%.", "These are the 8 modes with the largest shares of the heat on this mesh of 1,350 wavevectors, each with its number of equivalent wavevectors, its frequency, speed and lifetime, and their joint share: branch 2 at q = (1/5, 0, 0), ×2, 13 cm⁻¹, 2.5 km/s, 180 ps, 5.1%; branch 1 at q = (0, 1/15, 0), ×2, 14 cm⁻¹, 2.4 km/s, 150 ps, 5.0%; branch 2 at q = (0, 0, 1/9), ×2, 16 cm⁻¹, 2.6 km/s, 120 ps, 4.1%; branch 3 at q = (1/5, 0, 0), ×2, 28 cm⁻¹, 5.3 km/s, 21 ps, 2.7%; branch 2 at q = (1/5, 0, −1/9), ×2, 18 cm⁻¹, 2.9 km/s, 52 ps, 2.3%; branch 2 at q = (1/5, 1/15, 0), ×4, 25 cm⁻¹, 3.0 km/s, 26 ps, 2.1%; branch 3 at q = (0, 1/15, 0), ×2, 33 cm⁻¹, 5.4 km/s, 13 ps, 2.1%; branch 3 at q = (0, 1/15, 1/9), ×4, 41 cm⁻¹, 4.7 km/s, 10 ps, 2.0%. The modes nearest Γ also stand for the longer waves that the mesh misses, so their shares, and those of the lowest frequencies, depend on the mesh. The four-phonon rates are sampled at random, so the lifetime and share of a mode that is scattered mostly that way can be far off.", "It would be 26% higher without four-phonon scattering, the same with one isotope of each element, and 1% lower by relaxation times, which treat every collision as resisting the flow. Tunnelling between modes gives 14% of it, or 0.22 W/(m K), which is left out of the shares of the heat above. Our own correction for the longest sound waves, which phono3py's mesh samples poorly, gives 15% of the conductivity. In grains of 100 nm, whose walls scatter every phonon, it is 1.15 W/(m K), or 73% as much. That includes 0.22 W/(m K) of tunnelling, which was calculated again with the walls' scattering added to the modes' widths. Of the heat in those grains, tunnelling aside, half is carried below 48 cm⁻¹ and nine tenths below 122, and the lowest three branches carry 82%. With tunnelling, the conductivity within such a grain is 0.97 W/(m K) along a, 1.62 along b and 0.93 along c. Tunnelling isn't calculated again for the mean values without four-phonon scattering and with one isotope of each element, but is held at 0.22 W/(m K).", "By the fitted force constants, the lowest optical mode at Γ is 83 cm⁻¹, moving the atoms mostly along b, with 56% of its kinetic energy on Cu and 26% on Se; and the lowest mode of the waves that double the cell, at the zone-boundary point q = (1, 0, 0), is 37 cm⁻¹, moving the atoms mostly along c, with 33% of its kinetic energy on Se, 28% on Cu, 24% on Sc and 15% on S. Under 40 cm⁻¹ the fit can be off by tens of cm⁻¹, and can hide a weak instability. A mode can be low because its atoms are heavy, so these shares needn't show which atom is held most loosely.", "At 600 K its phonons are strongly damped. Heat then also shifts their frequencies, which is left out, and can change the value by a third or more.", "A separate calculation of its harmonic spectrum, by frozen waves, found no imaginary mode at its own wavevectors."]}, "run_times": {"this_property": ["Drawing of randomly displaced supercells: 2 s on 4 vCPUs (AMD EPYC).", "r²SCAN single point, 100 runs: from 7 s (40 atoms, 9 k-points) to 26 s (40 atoms, 32 k-points) on 16 vCPUs (AMD EPYC), summing to 20 min.", "r²SCAN single point, 82 runs: from 14 s (24 atoms, 12 k-points) to 33 s (40 atoms, 2×2×2 k-mesh) on 4 vCPUs (AMD EPYC), summing to 32 min.", "r²SCAN DFPT permittivity and Born charges with their ground state (8 atoms, 144 k-points, further k-points of its own for the field's response): 35 s on 16 vCPUs (AMD EPYC).", "phono3py and FourPhonon, phonon Boltzmann transport with three-phonon scattering and randomly sampled four-phonon processes, after a fit of force constants to given forces (8 atoms, 1,350 three-phonon q-points): 6.0 min on 16 vCPUs (AMD EPYC).", "Together these used 9.4 vCPU-hours."]}}